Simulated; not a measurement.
{"series": "Ions by the loss of F from NbF₅₋ₙClₙ, in the gas", "what_changes": "the number of F ligands that Cl replaces, n", "about": "These values are gathered from the members' own records, and the series may have further members that aren't given here. A pair of members is compared in the methods that have both. The methods disagree on it if two put it in opposite orders, each by more than any stated margin, and it's otherwise too close to tell if one is within that margin. Signs are counted likewise. A percentage is null where the mean size is within the margin. Agreement between methods doesn't show that they're right.", "quantities": [{"quantity": "the threshold at 0 K of dissociative attachment, with the electron on what is lost, in eV", "methods_and_checks": ["A threshold is the least energy that an electron has to bring for the parts at rest, with no barrier or resonance calculated, and a negative one means that the step gives out energy. Single points in PySCF, in a triple-zeta basis with diffuse functions (quadruple zeta for CCSD(T)), on ωB97X-D3(BJ) structures, with a shared spin–orbit shift and, unless the value is vertical, zero-point energy. A member may never have been made. Each ion has the lowest form that any start reached. Other isomers weren't searched for, and may lie lower. Thresholds of attachment aren't checked against measurements."], "members": [{"member": "e⁻ + NbF5 → NbF4 + F⁻", "ωB97M-V": 1.9, "PBE0-D3(BJ)": 1.96, "r²SCAN-D4": 2.23, "B2GP-PLYP-D3(BJ)": 1.95, "CCSD(T)": 1.98}, {"member": "e⁻ + NbF4Cl → NbF3Cl + F⁻", "ωB97M-V": 1.7, "PBE0-D3(BJ)": 1.77, "r²SCAN-D4": 2.07, "B2GP-PLYP-D3(BJ)": 1.78, "CCSD(T)": 1.81}, {"member": "e⁻ + NbF3Cl2 → NbF2Cl2 + F⁻", "ωB97M-V": 1.44, "PBE0-D3(BJ)": 1.52, "r²SCAN-D4": 1.84, "B2GP-PLYP-D3(BJ)": 1.54, "CCSD(T)": 1.56}, {"member": "e⁻ + NbF2Cl3 → NbFCl3 + F⁻", "ωB97M-V": 1.31, "PBE0-D3(BJ)": 1.4, "r²SCAN-D4": 1.71, "B2GP-PLYP-D3(BJ)": 1.44, "CCSD(T)": 1.44}, {"member": "e⁻ + NbFCl4 → NbCl4 + F⁻", "ωB97M-V": 1.08, "PBE0-D3(BJ)": 1.19, "r²SCAN-D4": 1.47, "B2GP-PLYP-D3(BJ)": 1.22, "CCSD(T)": 1.21}], "agreement": {"margin": 0.05, "all methods": {"on_each_member's_sign": {"agree": 5, "disagree": 0}, "on_each_pair's_order": {"agree": 10, "disagree": 0}}, "PBE0-D3(BJ) against ωB97M-V": {"on_each_member's_sign": {"agree": 5, "disagree": 0}, "on_each_pair's_order": {"agree": 10, "disagree": 0}, "mean_difference": 0.082, "mean_absolute_difference_as_percent_of_the_mean_size": 5.5, "mean_absolute_difference_in_changes_between_members_as_percent_of_their_mean_size": 5.9}, "r²SCAN-D4 against ωB97M-V": {"on_each_member's_sign": {"agree": 5, "disagree": 0}, "on_each_pair's_order": {"agree": 10, "disagree": 0}, "mean_difference": 0.378, "mean_absolute_difference_as_percent_of_the_mean_size": 25.4, "mean_absolute_difference_in_changes_between_members_as_percent_of_their_mean_size": 8.4}, "B2GP-PLYP-D3(BJ) against ωB97M-V": {"on_each_member's_sign": {"agree": 5, "disagree": 0}, "on_each_pair's_order": {"agree": 10, "disagree": 0}, "mean_difference": 0.1, "mean_absolute_difference_as_percent_of_the_mean_size": 6.7, "mean_absolute_difference_in_changes_between_members_as_percent_of_their_mean_size": 11.3}, "CCSD(T) against ωB97M-V": {"on_each_member's_sign": {"agree": 5, "disagree": 0}, "on_each_pair's_order": {"agree": 10, "disagree": 0}, "mean_difference": 0.114, "mean_absolute_difference_as_percent_of_the_mean_size": 7.7, "mean_absolute_difference_in_changes_between_members_as_percent_of_their_mean_size": 5.9}}}, {"quantity": "the threshold at 0 K of dissociative ionisation, in eV", "methods_and_checks": ["A threshold is the least energy that an electron has to bring for the parts at rest, with no barrier or resonance calculated, and a negative one means that the step gives out energy. Single points in PySCF, in a triple-zeta basis with diffuse functions (quadruple zeta for CCSD(T)), on ωB97X-D3(BJ) structures, with a shared spin–orbit shift and, unless the value is vertical, zero-point energy. A member may never have been made. Each ion has the lowest form that any start reached. Other isomers weren't searched for, and may lie lower. The check that follows covers only the members that are marked as within it. On 16 measured thresholds of dissociative ionisation (of halomethanes, three hydrides and three carbonyls), ωB97M-V is off by a mean of 0.25 eV (2.1%), which passes the limit of 3% that was set beforehand, as do its trends."], "members": [{"member": "e⁻ + NbF5 → NbF4⁺ + F + 2 e⁻", "ωB97M-V": 13.48, "PBE0-D3(BJ)": 13.37, "r²SCAN-D4": 13.52, "B2GP-PLYP-D3(BJ)": 13.47, "CCSD(T)": 13.52}, {"member": "e⁻ + NbF3Cl2 → NbF2Cl2⁺ + F + 2 e⁻", "ωB97M-V": 12.92, "PBE0-D3(BJ)": 12.77, "r²SCAN-D4": 12.94, "B2GP-PLYP-D3(BJ)": 12.84, "CCSD(T)": 12.92}, {"member": "e⁻ + NbF2Cl3 → NbFCl3⁺ + F + 2 e⁻", "ωB97M-V": 12.67, "PBE0-D3(BJ)": 12.5, "r²SCAN-D4": 12.68, "B2GP-PLYP-D3(BJ)": 12.55, "CCSD(T)": 12.64}, {"member": "e⁻ + NbFCl4 → NbCl4⁺ + F + 2 e⁻", "ωB97M-V": 12.34, "PBE0-D3(BJ)": 12.18, "r²SCAN-D4": 12.35, "B2GP-PLYP-D3(BJ)": 12.2, "CCSD(T)": 12.29}], "agreement": {"margin": 0.05, "all methods": {"on_each_member's_sign": {"agree": 4, "disagree": 0}, "on_each_pair's_order": {"agree": 6, "disagree": 0}}, "PBE0-D3(BJ) against ωB97M-V": {"on_each_member's_sign": {"agree": 4, "disagree": 0}, "on_each_pair's_order": {"agree": 6, "disagree": 0}, "mean_difference": -0.148, "mean_absolute_difference_as_percent_of_the_mean_size": 1.1, "mean_absolute_difference_in_changes_between_members_as_percent_of_their_mean_size": 5.2}, "r²SCAN-D4 against ωB97M-V": {"on_each_member's_sign": {"agree": 4, "disagree": 0}, "on_each_pair's_order": {"agree": 6, "disagree": 0}, "mean_difference": 0.02, "mean_absolute_difference_as_percent_of_the_mean_size": 0.2, "mean_absolute_difference_in_changes_between_members_as_percent_of_their_mean_size": 2.7}, "B2GP-PLYP-D3(BJ) against ωB97M-V": {"on_each_member's_sign": {"agree": 4, "disagree": 0}, "on_each_pair's_order": {"agree": 6, "disagree": 0}, "mean_difference": -0.0875, "mean_absolute_difference_as_percent_of_the_mean_size": 0.7, "mean_absolute_difference_in_changes_between_members_as_percent_of_their_mean_size": 11.7}, "CCSD(T) against ωB97M-V": {"on_each_member's_sign": {"agree": 4, "disagree": 0}, "on_each_pair's_order": {"agree": 6, "disagree": 0}, "mean_difference": -0.01, "mean_absolute_difference_as_percent_of_the_mean_size": 0.2, "mean_absolute_difference_in_changes_between_members_as_percent_of_their_mean_size": 8.2}}}, {"quantity": "the threshold at 0 K of dissociative attachment, with the electron on what remains, in eV", "methods_and_checks": ["A threshold is the least energy that an electron has to bring for the parts at rest, with no barrier or resonance calculated, and a negative one means that the step gives out energy. Single points in PySCF, in a triple-zeta basis with diffuse functions (quadruple zeta for CCSD(T)), on ωB97X-D3(BJ) structures, with a shared spin–orbit shift and, unless the value is vertical, zero-point energy. A member may never have been made. Each ion has the lowest form that any start reached. Other isomers weren't searched for, and may lie lower. Thresholds of attachment aren't checked against measurements."], "members": [{"member": "e⁻ + NbF5 → NbF4⁻ + F", "ωB97M-V": 3.57, "PBE0-D3(BJ)": 3.81, "r²SCAN-D4": 4.19, "B2GP-PLYP-D3(BJ)": 3.72, "CCSD(T)": 3.6}, {"member": "e⁻ + NbF3Cl2 → NbF2Cl2⁻ + F", "note": "CCSD(T) is unsure, since its triples move it by 0.64 eV for this value. The singlet of NbF2Cl2⁻ lies too close to its triplet to be sure of its spin.", "ωB97M-V": 2.77, "PBE0-D3(BJ)": 2.86, "r²SCAN-D4": 3.39, "B2GP-PLYP-D3(BJ)": 3.01, "CCSD(T)": 2.97}, {"member": "e⁻ + NbF2Cl3 → NbFCl3⁻ + F", "note": "CCSD(T) is unsure, since its triples move it by 0.68 eV for this value.", "ωB97M-V": 2.23, "PBE0-D3(BJ)": 2.34, "r²SCAN-D4": 2.86, "B2GP-PLYP-D3(BJ)": 2.53, "CCSD(T)": 2.46}, {"member": "e⁻ + NbFCl4 → NbCl4⁻ + F", "note": "CCSD(T) is unsure, since its triples move it by 0.72 eV for this value.", "ωB97M-V": 1.72, "PBE0-D3(BJ)": 1.86, "r²SCAN-D4": 2.34, "B2GP-PLYP-D3(BJ)": 2.08, "CCSD(T)": 1.97}], "agreement": {"margin": 0.05, "all methods": {"on_each_member's_sign": {"agree": 4, "disagree": 0}, "on_each_pair's_order": {"agree": 6, "disagree": 0}}, "PBE0-D3(BJ) against ωB97M-V": {"on_each_member's_sign": {"agree": 4, "disagree": 0}, "on_each_pair's_order": {"agree": 6, "disagree": 0}, "mean_difference": 0.145, "mean_absolute_difference_as_percent_of_the_mean_size": 5.6, "mean_absolute_difference_in_changes_between_members_as_percent_of_their_mean_size": 7.9}, "r²SCAN-D4 against ωB97M-V": {"on_each_member's_sign": {"agree": 4, "disagree": 0}, "on_each_pair's_order": {"agree": 6, "disagree": 0}, "mean_difference": 0.623, "mean_absolute_difference_as_percent_of_the_mean_size": 24.2, "mean_absolute_difference_in_changes_between_members_as_percent_of_their_mean_size": 0.5}, "B2GP-PLYP-D3(BJ) against ωB97M-V": {"on_each_member's_sign": {"agree": 4, "disagree": 0}, "on_each_pair's_order": {"agree": 6, "disagree": 0}, "mean_difference": 0.263, "mean_absolute_difference_as_percent_of_the_mean_size": 10.2, "mean_absolute_difference_in_changes_between_members_as_percent_of_their_mean_size": 11.3}, "CCSD(T) against ωB97M-V": {"on_each_member's_sign": {"agree": 4, "disagree": 0}, "on_each_pair's_order": {"agree": 6, "disagree": 0}, "mean_difference": 0.178, "mean_absolute_difference_as_percent_of_the_mean_size": 6.9, "mean_absolute_difference_in_changes_between_members_as_percent_of_their_mean_size": 11.3}}}]}